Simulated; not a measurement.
{"formula": "LaPd6Au6", "space_group": "Immm", "property": "electric field gradients and quadrupole couplings", "method": {"name": "r²SCAN", "program": "our DFT code", "known_error": "These runs use's own PAW data, which differ from the ground state's."}, "notes": ["The gradients are for atoms at rest. Vzz is the tensor's principal value of largest size. A coupling is the size of eQVzz/h, for the isotope's tabulated quadrupole moment Q (Stone, IAEA, INDC(NDS)-0833, 2021). A site's number counts its element's sites in the structure's order.", "Spin–orbit coupling is left out, which can move the gradients at and beside Au. In our tests it moved some heavy elements' by next to nothing, and Bi's in Bi₂Se₃ by over half."], "caution": "Some of these results are doubtful; see the notes after them.", "structure": {"cell": {"a": 5.437, "b": 9.188, "c": 9.292}, "sites": [["La", "2a", 0, 0, 0], ["Pd", "4h", 0, 0.27, 0.5], ["Pd", "8k", 0.25, 0.25, 0.25], ["Au", "4g", 0, 0.3392, 0], ["Au", "4i", 0, 0, 0.3471], ["Au", "4j", 0.5, 0, 0.2014]], "relaxed_in": "r²SCAN", "starting_structure": "a calculated one from the Alexandria database"}, "values": {"sites": {"La": {"Vzz_1e21_V_per_m2": null}, "Pd1": {"Vzz_1e21_V_per_m2": -3.49, "asymmetry": 0.99, "isotope": "105Pd", "quadrupole_coupling_size_MHz": 55.6, "highest_NQR_line_MHz": 14.8}, "Pd2": {"Vzz_1e21_V_per_m2": 5.29, "asymmetry": 0.51, "isotope": "105Pd", "quadrupole_coupling_size_MHz": 84.4, "highest_NQR_line_MHz": 24.2}, "Au1": {"Vzz_1e21_V_per_m2": 19.2, "asymmetry": 0.2, "Vzz_axis": "along b (along its bonds to Au and La)", "isotope": "197Au", "quadrupole_coupling_size_MHz": 254, "highest_NQR_line_MHz": 128}, "Au2": {"Vzz_1e21_V_per_m2": -15.6, "asymmetry": 0.46, "Vzz_axis": "along b", "isotope": "197Au", "quadrupole_coupling_size_MHz": 206, "highest_NQR_line_MHz": 107}, "Au3": {"Vzz_1e21_V_per_m2": -20.8, "asymmetry": 0.03, "Vzz_axis": "along b", "isotope": "197Au", "quadrupole_coupling_size_MHz": 275, "highest_NQR_line_MHz": 138}}}, "ground_state": {"method": "r²SCAN", "program": "our DFT code", "energy_above_hull_meV_per_atom": 38, "magnetic_order": "none"}, "notes_on_the_results": {"notes": ["In 10²¹ V/m², Vzz comes out as +0.12 (asymmetry 0.68) at La. That isn't given as a value, since it changes much with the k-points.", "By Löwdin's projections in our DFT code, Au1's d orbitals hold 9.73 electrons, and dxy + dx²−y² − (dxz + dyz)/2 − dz² is +0.01, with z along the axis of Vzz; Au2's d orbitals hold 9.74 electrons, and dxy + dx²−y² − (dxz + dyz)/2 − dz² is +0.03, with z along the axis of Vzz; Au3's d orbitals hold 9.71 electrons, and dxy + dx²−y² − (dxz + dyz)/2 − dz² is +0.03, with z along the axis of Vzz. These counts move charge from anions to cations, so they compare only between sites with like neighbours, and to about 0.03 electron. A positive imbalance makes Vzz more positive, but uneven p orbitals, which aren't counted, often outweigh it.", "The gradient at Pd1 and Pd2 is what is left of large parts that cancel. In our repeats of gradients over 0.3 × 10²¹ V/m² that passed our other checks, our DFT code's and VASP's sizes differed by over a quarter at 3 of 36 sites of Pd.", "The gradient at Au1, Au2 and Au3 is less sure than the known error says. Those of linear gold(I) were 11 to 38% too small, and those of square-planar gold(III) up to 1.9 mm/s off, most of all where the measured one is near zero.", "At Pd1 and Pd2, a coarser mesh of k-points may change the gradient by up to a quarter, or by 0.04 × 10²¹ V/m² where it is small.", "Where the asymmetry is near 1, Vzz's sign and axis say little."]}, "run_times": {"this_property": ["Our DFT code, r²SCAN single point with electric field gradients (13 atoms, 864 k-points): 3.8 min on 4 vCPUs (Intel Xeon).", "Our DFT code, r²SCAN single point with electric field gradients on a coarser k-mesh as a check (13 atoms, 384 k-points): 77 s on 4 vCPUs (Intel Xeon).", "Our DFT code, r²SCAN single point (13 atoms, 384 k-points): 17 s on 16 vCPUs (AMD EPYC).", "Together these used 25 vCPU-minutes."]}}